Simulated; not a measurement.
{"formula": "Sn5W8O22", "space_group": "P6_3/m", "property": "point defect", "of": {"defect": "S on O's site", "site": ["O", "2a", 0, 0, 0.25]}, "method": {"name": "r²SCAN supercell at one k-point, searched from several starting structures in PBEsol, relaxed in VASP, given its energies by single points in our DFT code, corrected for its size, and set against HSE06's band edges", "program": "VASP 6.6.1 for the supercells' structures, with our DFT code for their energies, our DFT code for the band edges and the permittivity, and pydefect 0.10.1 for the correction", "known_error": "This sort of defect wasn't checked systematically, but donors' levels deeper than 0.1 eV were 0.4 eV from measured ones on average, and anion vacancies' 0.6 eV, and localised holes were up to 0.8 eV too deep; formation energies were 0.5 eV off for Schottky and Frenkel pairs, nearly all in halides, and a like calculation of neutral oxygen vacancies was 0.8 eV off. All those tests but the oxygen vacancies' had VASP's energies for the supercells, and not our DFT code's. The cells weren't relaxed again in our DFT code, which would usually change the energies only slightly."}, "notes": ["O₂ is taken as no richer than at 1000 K and 1 bar, and all else is at 0 K.", "The remaining notes are on the crystal's structure and ground state.", "The gap in r²SCAN is typically 20 to 30% too narrow, by our tests."], "caution": "Some of these results are doubtful; see the notes after them.", "values": {"host_band_gap_eV": 2.36, "stable_charges": [2, 1, 0], "transition_levels": [{"charges": "+2/+1", "above_valence_band_eV": 0.15, "below_conduction_band_eV": 2.21}, {"charges": "+1/0", "above_valence_band_eV": 0.23, "below_conduction_band_eV": 2.13}], "formation_energy_with_fermi_level_at_valence_band_top_eV": {"+2": null, "+1": 0.93, "0": 1.16}, "formation_energy_with_fermi_level_in_mid_gap_eV": 1.16, "growth_for_these_energies": {"favours_the_defect": "most", "chemical_potentials_from_elements_at_0_K_eV": {"S": -1.06, "O": -2.93}, "in_equilibrium_with": ["the phases into which the crystal would decompose, in its place", "solid W₁₇O₄₇ from the Materials Project", "solid W₁₈O₄₉ from the Materials Project", "solid WS₂ from the Materials Project"]}, "unpaired_electrons": {"+2": null, "+1": 1, "0": 0}}, "structure": {"cell": {"a": 7.735, "c": 18.634}, "sites": [["Sn", "4f", "1/3", "2/3", 0.0681], ["Sn", "6h", 0.1153, 0.3109, 0.25], ["W", "4f", "1/3", "2/3", 0.6702], ["W", "12i", 0.0561, 0.2225, 0.5599], ["O", "2a", 0, 0, 0.25], ["O", "6h", 0.4656, 0.1657, 0.25], ["O", "12i", 0.0563, 0.2334, 0.1224], ["O", "12i", 0.1219, 0.465, 0.6246], ["O", "12i", 0.1336, 0.72, 0.0029]], "relaxed_in": "r²SCAN", "starting_structure": "a calculated one from the Open Quantum Materials Database"}, "ground_state": {"method": "r²SCAN", "program": "our DFT code", "energy_above_hull_meV_per_atom": 6, "magnetic_order": "none"}, "notes_on_the_results": {"notes": ["Charges from +2 to −2 were calculated, in a supercell of 210 atoms whose images lie 13.4 Å apart. There, at one mean-value k-point, away from Γ, VASP relaxed 18 defect structures with PBEsol, and then, with r²SCAN, the best at each charge that the defect held. A relaxation stops, often at its first step in the second functional, once it is predicted to gain under 4 meV more in the first or 8 meV in the second, and that gain is counted. One that runs out of steps may have up to 50 meV left. The size correction (after Kumagai and Oba) uses a static permittivity of 16 to 25 by axis. Of three sites it is on the one that is lowest at a charge of 0, by 0.13 and 0.35 eV in PBEsol. Its other charges were started only there, and on another site its levels may differ. Of the five sites that O has, only three were calculated.", "Aligned by the mean electrostatic potential, HSE06's valence-band top lies 0.32 eV below r²SCAN's, and its conduction-band bottom 0.38 eV above r²SCAN's, whose gap is 1.66 eV with the supercell's settings. These values leave out spin–orbit coupling, which narrows the ground state's gap by 0.07 eV. Unless it is said below, a deep level stays put while those edges move, so its depth changes by that edge's shift.", "The formation energies and levels are from single points in our DFT code with r²SCAN, at the same k-point, on the structures that VASP relaxed: the perfect cell's and the defect's at charges of +2, +1 and 0, and also as the trapped hole distorts it. The elements' energies are our DFT code's too, as the chemical potentials are. The structures, the spins, the orbitals that decide which states count and the relaxation that follows a capture are VASP's. So are r²SCAN's own gap and band edges above.", "At the level (+1/0) the hole is localised on a single Sn (one with 4 O neighbours). Its energy is taken from the orbital that it empties, in the distorted cell with that orbital filled, since r²SCAN would spread it out, and moves with the valence-band top from r²SCAN to HSE06. In our tests holes that spread this far over their neighbours came out 0.2 to 0.3 eV too deep in a cell of the usual size.", "At a charge of 0, it has 3 Sn at 2.47 Å and 6 O at 2.93 Å, where O had 3 Sn at 2.11 Å and 6 O at 2.88 Å. At a charge of +2, it has 1 O at 1.69 Å, where O had 3 Sn at 2.11 Å (of which 3 Sn are now 2.63 to 2.83 Å away), and lies 0.8 Å off the site, and one Sn atom has moved 1.1 Å away from the defect's site. At a charge of +1 the defect has the localised hole. 39% of its orbital is on one Sn, with 15% in all on two O nearby. The Sn's 4 bonds to O, of 2.11 to 2.43 Å, shorten by between 0.08 and 0.12 Å. The Sn moves 0.18 Å relative to those neighbours.", "These energies put the crystal 6 meV per atom above its competing phases of other formulas, which is within the functional's error, so it is taken as level with them, which narrows the chemical potentials' range or fixes them.", "The following capture's numbers are only for information, and aren't settled, since the carrier is loosely trapped, and in GaN such a one's emission came out 0.8 eV too low. At a charge of +1 the defect can capture an electron from the conduction-band bottom, which frees 2.13 eV. The atoms then move, by 3.2 amu^½ Å in mass-weighted distance, and give 0.48 eV to phonons, so the emission peaks at 1.65 eV. Of that relaxation, 0.09 eV is the correction for the cell's size, mostly for the ions' polarisation beyond it. The motion and its forces are only those within the cell. By the forces that set off that motion, the phonons' mean energy is 61 meV, and so the Huang–Rhys factor is 7.9. That makes the band 0.40 eV wide at half its height in the cold, and 0.44 eV at 300 K. The two states' parabolas cross 1.4 eV up, which is the classical barrier to capture without light. Any error in HSE06's gap passes into these energies.", "That near the valence-band top, and at so high a charge, (+2/+1) may not lie in the gap at all, given the error of the correction for the cell's size.", "At a charge of +1 the hole is no deeper than so loose a carrier can come out too deep, so it may not be localised at all. The charge +1 is stable by only 0.04 eV, which is within this method's error, so it may not be stable at all. An electron that might trap itself beside it wasn't sought. Only the nearest neighbours are listed, so longer bonds may be left out.", "With two or more holes, this defect may have a lower structure than the search found, since the atoms around it can then bond or move in more ways than were tried. So the values that this is likeliest to change aren't given, and the others are for the structures that were found."]}, "run_times": {"this_property": ["Our DFT code, HSE06 single point with band energies (70 atoms, 9 k-points, bands at 1 k-point): 3.8 min on 32 vCPUs (AMD EPYC).", "Our DFT code, r²SCAN single point with band energies (70 atoms, 32 k-points, bands at 4 k-points): 19 s on 16 vCPUs (AMD EPYC).", "Our DFT code, r²SCAN DFPT Γ-point phonons, permittivity and Born charges with their ground state (70 atoms, 32 k-points, further k-points of its own for the field's response): 17 min on 16 vCPUs (AMD EPYC).", "pydefect, finite-size charge corrections, 38 runs: 2 to 20 s each on 4 vCPUs (AMD EPYC), summing to 6.1 min.", "Our DFT code, r²SCAN single point, 4 runs (210 atoms, 1 k-point): from 5.7 min to 8.7 min on 4 vCPUs (Intel Xeon), summing to 29 min.", "Our DFT code, r²SCAN single point (210 atoms, 1 k-point, spin-polarised, charged cell): 4.3 min on 16 vCPUs (Intel Xeon).", "Our DFT code, r²SCAN single point with band energies (70 atoms, 32 k-points, bands at 13 k-points): 4.8 min on 4 vCPUs (Intel Xeon).", "Its runs, timed or not, include those on the perfect crystal, and any on an element, but not those behind its hull of competing phases."]}}